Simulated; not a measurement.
{"formula": "Ba2Mg2MnF10", "space_group": "C2/m", "property": "band gap", "method": {"name": "HSE06, without phonons or spin–orbit coupling", "program": "dft", "known_error": "We have no test on such salts of divalent manganese, and in our tests on ten ionic halides without moments, to which it gave 4 to 6 eV, HSE06 was 1.1 to 2.6 eV narrower than the measured band gap."}, "notes": ["The least direct gap is taken within one spin.", "Excitations within a partly filled d shell can absorb light far below this gap.", "Coordinates of k are in the reciprocal axes of the conventional cell.", "The remaining notes are on the crystal's structure and ground state.", "r²SCAN+U can choose the wrong magnetic order, or give one to a crystal that really has none."], "caution": "The crystal's structure or ground state is in some doubt; see the notes after the results.", "structure": {"cell": {"a": 18.447, "b": 5.895, "c": 8.14, "beta": 111.19}, "sites": [["Ba", "4i", 0.1176, 0, 0.7242], ["Ba", "4i", 0.2141, 0, 0.3006], ["Mg", "4g", 0, 0.2442, 0], ["Mg", "4i", 0.3235, 0, 0.9909], ["Mn", "4i", 0.4245, 0, 0.556], ["F", "4e", 0.25, 0.25, 0], ["F", "4h", 0, 0.2617, 0.5], ["F", "4i", 0.0208, 0, 0.1757], ["F", "4i", 0.2692, 0, 0.7398], ["F", "4i", 0.363, 0, 0.2513], ["F", "4i", 0.4772, 0, 0.8289], ["F", "8j", 0.1091, 0.245, 0.0154], ["F", "8j", 0.1574, 0.2512, 0.4871]], "relaxed_in": "r²SCAN+U (U = 1.7 eV on Mn)", "starting_structure": "a calculated one from the Materials Project"}, "values": {"band_gap_eV": 5.77, "gap_type": "indirect, but nearly direct", "valence_top_at": "zone-boundary point k = (1, 0, 0)", "conduction_bottom_at": "Γ", "least_direct_gap_eV": 5.8, "least_direct_gap_at": "Γ", "sizes_of_the_largest_moments_within_atomic_spheres_μB": {"Mn": 4.2}}, "ground_state": {"method": "r²SCAN+U", "program": "dft", "energy_above_hull_meV_per_atom": 0, "band_gap_eV": 4.65, "magnetic_order": "ferromagnetic", "kind_of_order_is_decided_in_this_method": false}, "notes_on_the_results": {"notes": ["Both edges belong to the majority spin.", "The remaining notes are on the crystal's structure and ground state.", "The magnetic order is undecided, since the lowest states are too close to rank with confidence.", "The gap depends on the order: in r²SCAN+U and on the same k-points, another state, with opposed spins and no net moment, has a gap that is 0.21 eV wider."]}, "run_times": {"this_property": ["HSE06 single point with band energies (30 atoms, 16 k-points, bands at 4 k-points, spin-polarised): 79 s on 16 vCPUs (Intel Xeon)."]}}